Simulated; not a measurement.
{"formula": "LiSi2B", "space_group": "P4_2/nmc", "property": "Seebeck coefficient against doping and temperature", "of": {"carriers": "electrons"}, "method": {"name": "Boltzmann equation at a constant relaxation time, on HSE06's bands with spin–orbit coupling, as our own script fitted them to its levels and r²SCAN's", "program": "The DFT code and BoltzTraP2 26.3.1", "known_error": "In our only tests with gaps over 1 eV in r²SCAN, on three oxides and TiCoSb, whose gaps reach 2.2 eV, it fell short of all 14 measured coefficients, typically by a third. Our checks add no k-points between the lines that a note describes, so a value can occasionally be off by several times what they show, above all where many bands cross near an edge, as in a supercell."}, "notes": ["Each mass is that of one parabolic band with as many electrons and the same conductivity or Seebeck coefficient.", "The values without an axis are for grains of all orientations side by side.", "While one sign of carrier conducts, the coefficient depends on how the relaxation time changes with energy, and not on its length. The second set of values has scattering in proportion to the density of states, which in doped crystals missed measurements by more, nearly always falling short, and sometimes had the wrong sign.", "The highest power factor is sought among the dopings of 10¹⁷ to 10²¹ per cm³ that give the coefficient the carriers' own sign, and leave the Fermi level within 0.5 eV of the gap.", "Doping only moves the Fermi level in the static crystal's bands, which is crude at 10²¹ per cm³. Phonon drag and polarons are left out, and whether the crystal can be so doped or so heated isn't calculated.", "The remaining notes are on the crystal's structure and ground state.", "The gap in r²SCAN is typically 20 to 30% too narrow, by our tests."], "structure": {"origin_choice": 2, "cell": {"a": 6.821, "c": 8.825}, "sites": [["Li", "8g", 0.25, 0.5037, 0.077], ["Si", "8g", 0.25, 0.0692, 0.3639], ["Si", "8g", 0.25, 0.5668, 0.6203], ["B", "8f", 0.5083, 0.4917, 0.25]], "relaxed_in": "r²SCAN", "starting_structure": "a calculated one from the Materials Project"}, "values": {"net_doping_per_cm3": [1e+18, 1e+19, 1e+20, 1e+21], "seebeck_coefficient_microvolt_per_K": {"300 K": [-615, -418, -231, -95], "600 K": [-721, -523, -327, -146], "900 K": [-765, -566, -369, -176]}, "seebeck_coefficient_with_scattering_by_density_of_states_microvolt_per_K": {"300 K": [-541, -344, -158, -63], "600 K": [-655, -457, -264, -111], "900 K": [-714, -517, -322, -142]}, "seebeck_coefficient_by_axis_microvolt_per_K": {"a": {"300 K": [-620, -423, -236, -96], "600 K": [-722, -523, -327, -143], "900 K": [-761, -563, -365, -170]}, "c": {"300 K": [-578, -381, -194, -79], "600 K": [-713, -515, -323, -177], "900 K": [-796, -599, -403, -226]}}, "conductivity_over_relaxation_time_1e18_per_ohm_m_s": {"300 K": [0.055, 0.55, 5.3, 45], "600 K": [0.047, 0.47, 4.6, 42], "900 K": [0.041, 0.41, 4.1, 38]}, "conductivity_over_relaxation_time_by_axis_1e18_per_ohm_m_s": {"a": {"300 K": [0.073, 0.73, 7.1, 62], "600 K": [0.063, 0.63, 6.3, 58], "900 K": [0.056, 0.56, 5.5, 51]}, "c": {"300 K": [0.019, 0.19, 1.7, 9.4], "600 K": [0.013, 0.13, 1.2, 11], "900 K": [0.012, 0.12, 1.2, 12]}}, "undoped_seebeck_coefficient_microvolt_per_K": {"900 K": null}, "undoped_seebeck_coefficient_with_scattering_by_density_of_states_microvolt_per_K": {"900 K": 842}, "undoped_seebeck_coefficient_by_axis_microvolt_per_K": {"a": {"900 K": null}, "c": {"900 K": 752}}, "undoped_conductivity_over_relaxation_time_1e18_per_ohm_m_s": {"900 K": 0.00051}, "undoped_conductivity_over_relaxation_time_by_axis_1e18_per_ohm_m_s": {"a": {"900 K": 0.00051}, "c": {"900 K": 0.0005}}, "undoped_carriers_of_each_sign_per_cm3": {"900 K": 5000000000000000.0}, "fermi_level_above_the_conduction_band_bottom_eV": {"300 K": [-0.12, -0.06, 0.01, 0.11], "600 K": [-0.3, -0.18, -0.06, 0.09], "900 K": [-0.51, -0.33, -0.15, 0.06]}, "conductivity_mass_in_electron_masses": {"300 K": [0.51, 0.51, 0.53, 0.63], "600 K": [0.6, 0.61, 0.61, 0.67], "900 K": [0.69, 0.69, 0.69, 0.74]}, "seebeck_mass_in_electron_masses": {"300 K": [2.6, 2.6, 2.7, 3.4], "600 K": [2.9, 2.9, 2.9, 2.9], "900 K": [2.7, 2.7, 2.7, 2.6]}, "highest_power_factor_over_relaxation_time_1e10_W_per_m_K2_s": {"300 K": 41, "600 K": 90, "900 K": 120}, "doping_at_that_power_factor_per_cm3": {"300 K": 7e+20, "600 K": 8e+20, "900 K": 1e+21}, "seebeck_coefficient_at_that_power_factor_microvolt_per_K": {"300 K": -110, "600 K": -160, "900 K": -179}, "gap_of_these_bands_eV": 1.6}, "ground_state": {"method": "r²SCAN", "program": "dft", "energy_above_hull_meV_per_atom": 5, "magnetic_order": "none"}, "notes_on_the_results": {"notes": ["The bands are r²SCAN's, corrected by a fit to HSE06's own levels at 56 k-points. Near the edges the fit misses a point that is left out of it by about 9 meV, on average.", "The bands have a gap of 1.60 eV, against a gap of 1.30 eV in r²SCAN with spin–orbit coupling.", "Within 0.3 eV of their bottom, the conduction bands have minima at a point near k = (0.43, 0, 0.23) (8 valleys), at a point near k = (0.35, 0.35, 0) (4 valleys, 0.14 eV higher), at Γ (one valley, 0.14 eV higher) and at a point near k = (0.33, 0.33, 0) (4 valleys, 0.16 eV higher). Here k is in the reciprocal axes of the conventional cell. Valleys with a barrier of under 15 meV between them count as one. Where two bands cross, the interpolation can make the crossing look like a valley.", "The sums count the calculated bands' states within 1.2 eV of the band edges, with BoltzTraP2's limit on the Fermi function's argument (fd._FD_XMAX) set to 60. For the second set, our script finds the mean squared velocity at each energy in bins of 0.005 meV, on up to eight randomly shifted k-meshes.", "BoltzTraP2 interpolated the bands from 706 k-points that symmetry leaves distinct, and misses further points near the edges by about 3 meV. The crystal's lattice planes lie up to 8.8 Å apart, so each k-point near a band edge was put on a line of 12 across the zone, at right angles to those planes. As a check, the sums were repeated with lines of half as many, and with a Fourier series that is smoother from one line to the next, each time with other random shifts. That changes the given tables of Seebeck coefficients and conductivities by 5% or less, with a coefficient's size taken as at least 86 μV/K and at most 500. Any that it changes by over 5%, or doesn't give, is null, as is an axis's coefficient wherever its conductivity is. So is any mass or power factor that rests on one, or itself changes by over 10%, or whose best doping isn't settled.", "The undoped values hang on the gap, and the coefficient above all on the assumption that electrons and holes have the same relaxation time. At 900 K they hold only for a perfect crystal, since a real one's defects can outnumber so few carriers. At 300 and 600 K so few carriers cross the gap that they aren't given."]}, "run_times": {"this_property": ["r²SCAN+SOC single point with band energies, 9 runs (32 atoms, 36 k-points): from 9 s (bands at 4 k-points) to 1.8 min (bands at 111 k-points) on 16 vCPUs, summing to 8.1 min.", "Gaussian-process model of a hybrid's correction to the bands, 4 runs: 3 to 4 s each on 4 vCPUs (AMD EPYC), summing to 14 s.", "HSE06+SOC single point with band energies, 3 runs (32 atoms, 8 k-points, light settings): from 3.2 min to 4.0 min (both of those: bands at 16 k-points) on 16 vCPUs (Intel Xeon), summing to 11 min.", "r²SCAN+SOC single point with band energies, 2 runs (32 atoms, 36 k-points): 2.6 min (bands at 109 k-points) and 5.7 min (bands at 108 k-points) on 16 vCPUs (Intel Xeon).", "BoltzTraP2, band interpolation and Boltzmann transport, 3 runs (32 atoms, 18 bands): from 12 s to 26 s (both of those: 706 irreducible k-points) on 4 vCPUs (AMD EPYC), summing to 59 s.", "BoltzTraP2, band interpolation and search for valleys (32 atoms, 18 bands, 495 irreducible k-points): 10 s on 4 vCPUs (AMD EPYC).", "Together these used 7.4 vCPU-hours."]}}